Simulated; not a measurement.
{"formula": "Fe5IrPt2", "space_group": "I4/mmm", "property": "magnetic ground state among collinear orders", "method": {"name": "r²SCAN", "program": "dft", "known_error": "On metals of V to Ni other than oxides and halides in our tests, it told rightly whether a magnet has a net moment or is an antiferromagnet in 82 of 96, made strong magnets' net moments 14% too large on average, and gave moments to 13 of 22 that have no magnetic order. Its competing phases and elements may have used any of our builds. Put on one zero, their energies agreed within 0.13 meV per atom in nine of ten, but about one magnetic run in fifty ended in another state."}, "notes": ["The moments are spins alone, and a site's is that within a sphere whose radius is about 0.4 of its atom's shortest bond.", "A label such as Fe1 counts that element's sites, in the structure's order.", "The values with spin–orbit coupling rest on a further run, with no atom moved and the spins started along c. All the others leave it out.", "Moments that are too large can reverse the polarisation's sign, as they do in iron.", "r²SCAN puts the magnetic metals Cr, Fe and Co too low in energy beside many of their compounds, so one that has been made can seem unstable, most of all where that element is among its competing phases.", "In our tests r²SCAN made most magnetic metals' net moments too large, a few by over half. A weak moment can be several times too large, and even a large one may not be real.", "The magnetic orders were compared without spin–orbit coupling, which is strong on Ir, and can change which is lowest."], "caution": "Some of these results are doubtful; see the notes after them.", "structure": {"cell": {"a": 5.665, "c": 6.721}, "sites": [["Fe", "2a", 0, 0, 0], ["Fe", "8f", 0.25, 0.25, 0.25], ["Ir", "2b", 0, 0, 0.5], ["Pt", "4c", 0, 0.5, 0]], "relaxed_in": "r²SCAN", "starting_structure": "a calculated one from the Alexandria database"}, "values": {"magnetic_order": "ferromagnetic", "kind_of_order_is_decided_in_this_method": true, "net_moment_μB_per_formula_unit": 17.17, "magnetisation_T": 1.86, "site_moments_μB": {"Fe1": 3.02, "Fe2": 3.24, "Ir": 0.83, "Pt": 0.45}, "spin_polarisation_at_fermi_level_percent": -70, "with_spin_orbit": {"sizes_of_spin_moments_μB": {"Fe": {"from": 3.02, "to": 3.24}, "Ir": 0.83, "Pt": 0.45}, "net_spin_moment_μB_per_formula_unit": 17.18}, "without_it_on_the_same_k_points": {"sizes_of_spin_moments_μB": {"Fe": {"from": 3.02, "to": 3.25}, "Ir": 0.85, "Pt": 0.46}, "net_spin_moment_μB_per_formula_unit": 17.23}, "list_of_orders": [{"order": "parallel spins", "energy_meV_per_magnetic_atom": 0}, {"order": "spins opposed in half of the Fe1–Fe2 pairs at 2.61 Å, all of the Fe2–Fe2 pairs at 2.84 Å and all at 3.34 Å", "energy_meV_per_magnetic_atom": 53}, {"order": "spins opposed in half of the Fe1–Fe2 pairs at 2.61 Å, half of the Fe2–Fe2 pairs at 2.84 Å and none at 3.34 Å", "energy_meV_per_magnetic_atom": 75}, {"order": "spins opposed in all of the Fe1–Fe2 pairs at 2.61 Å, none of the Fe2–Fe2 pairs at 2.84 Å and none at 3.34 Å", "energy_meV_per_magnetic_atom": 297}]}, "ground_state": {"method": "r²SCAN", "program": "dft", "energy_above_hull_meV_per_atom": 54}, "notes_on_the_results": {"notes": ["By their coarse meshes of k-points, the list's energies can be several meV off.", "The polarisation is averaged over about 0.1 eV, and is negative since it favours the minority spin.", "This is the lowest state found from 17 collinear starts. The list's distances and energies, per Fe, are from rougher runs with fewer k-points, on the structure relaxed from parallel spins. With the two compared states relaxed and with the full k-points, the best other state lies 34 meV per Fe higher. The list leaves out further states, from +103 up.", "The best other state, which lay at +53 meV per Fe in the rougher runs, has relaxed into a structure that differs from the ground state's by a strain of up to 2.3% and shifts of up to 0.07 Å. A start with parallel spins that is relaxed from there reaches no clearly lower form."]}}